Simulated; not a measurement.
{"formula": "LaGd(PO4)2", "space_group": "I-4m2", "property": "Mössbauer parameters", "of": {"nucleus": "155Gd"}, "method": {"name": "r²SCAN", "program": "dft", "known_error": "In our tests its isomer shifts missed 17 measured ones by 0.02 mm/s on average, of a range of 0.7."}, "notes": ["The parameters are for atoms at rest. Velocities are for the γ ray of 86.5 keV. The coupling is eQVzz, for the ground level's tabulated quadrupole moment Q of +1270 mb (Stone, IAEA, INDC(NDS)-0833, 2021).", "The isomer shift is against a source in SmPd₃, from the density at the nucleus by a straight line that is fitted to the measured shifts of 17 sites. Thirteen of those sites are in closely related silicides, and none is in an oxide. In our tests on three metals, Vzz was 0.4 to 1.6 times the measured one.", "Spin–orbit coupling is left out, which can move the gradients at and beside Gd. In our tests it moved some heavy elements' by next to nothing, and Bi's in Bi₂Se₃ by over half.", "The gradients are those of the magnetic state, whose order, uneven filling of the orbitals or slight distortion can give a site a gradient or an asymmetry that the structure's symmetry forbids.", "The remaining notes are on the crystal's structure and ground state.", "The gap in r²SCAN is typically 20 to 30% too narrow, by our tests.", "r²SCAN can choose the wrong magnetic order, or give one to a crystal that really has none."], "caution": "The crystal's structure or ground state is in some doubt; see the notes after the results.", "values": {"sites": {"Gd": {"isomer_shift_mm_per_s": 0.64, "quadrupole_coupling_mm_per_s": -4.89, "Vzz_1e21_V_per_m2": -11.1, "asymmetry": 0, "Vzz_axis": "along c"}}}, "structure": {"cell": {"a": 7.117, "c": 6.211}, "sites": [["La", "2a", 0, 0, 0], ["Gd", "2c", 0, 0.5, 0.25], ["P", "2b", 0, 0, 0.5], ["P", "2d", 0, 0.5, 0.75], ["O", "8i", 0.1737, 0, 0.6498], ["O", "8i", 0.3317, 0, 0.0938]], "relaxed_in": "r²SCAN", "starting_structure": "a guess, made by putting other elements into another crystal's structure, and relaxing or resizing it with learned potentials"}, "ground_state": {"method": "r²SCAN", "program": "dft", "energy_above_hull_meV_per_atom": 35, "magnetic_order": "ferromagnetic", "kind_of_order_is_decided_in_this_method": false}, "notes_on_the_results": {"notes": ["No hyperfine field is given, since in our tests at Eu and Gd its contact part was 3 to 8 times the whole measured field.", "The remaining notes are on the crystal's structure and ground state.", "The magnetic order is undecided, since the lowest states are too close to rank with confidence."]}, "run_times": {"this_property": ["r²SCAN single point with electric field gradients (12 atoms, 256 k-points, spin-polarised): 70 s on 4 vCPUs (Intel Xeon)."]}}